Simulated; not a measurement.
{"formula": "Am2O2I", "space_group": "C2/m", "property": "orbital make-up of the electronic states", "method": {"name": "r²SCAN, with Löwdin's projections of the states", "program": "our DFT code", "known_error": "In our tests on 61 crystals, our DFT code and VASP agreed within 0.05 eV on a centre and 1 point on a share nine times in ten, but another choice of orbitals often changes a share by 10 to 60% of itself, and typically moves a centre by 0.1 eV, or by 0.3 for an early metal's d and 0.7 for a metal's p."}, "notes": ["Our DFT code projects the states on free atoms' orbitals, made orthogonal by Löwdin's method, and our own script averages over energy, so counts and shares are approximate.", "A shell's centre is the mean energy of the middle 80% of its filled states, over all its element's atoms, and its marks are the means around their 10% and 90% points. Its count includes its share of the bonds, so a formally empty shell has one too.", "What a shell has below the lowest energy that is counted, as in the 2s bands of N, O and F, is left out, so its count can be short.", "Energies are from the Fermi level, and states are counted down to −12 eV. A shell may have gaps between its marks, so its centre is a mean and needn't be a level. Weight in a distant band can pull a mark far out, and the centre too.", "In reality the 5f states of Am are much changed by spin–orbit coupling and by correlation, which are left out, so their figures are only a rough guide.", "Densities of states are of both spins, and are converged to about 5%, except beside narrow peaks and in dips. Those at the Fermi level are averaged over about 0.1 eV, so beside a steep edge they take in its tail.", "The rest of the states lies in shells that aren't named, such as most elements' outer s, or in no orbital, as between the atoms. Most metals' empty p shells aren't projected on, so their neighbours' counts and shares take in part of that weight.", "The d shell of Am is wide enough to take in part of the neighbours' states, so its weight in the filled states and at the Fermi level can be too high.", "These states are calculated without spin–orbit coupling, which would split I 5p.", "The remaining notes are on the crystal's structure and ground state.", "Nearly all the compounds of Am from which the hull is built are copies of like elements' compounds, so a missing competing phase is likelier than usual.", "A partly filled 5f shell has several states in r²SCAN, and a calculation can end in one that is up to 0.1 eV per atom above the lowest, with another gap and another ranking of the magnetic orders. In our tests, r²SCAN's volumes for metals with moments on americium ran from 4 to 15% too large. In our tests against measurement, r²SCAN bound trivalent americium too weakly, by about 0.8 eV for each Am atom, and tetravalent by 0.4. So it can make americium divalent where it really isn't.", "The ground state's moments on americium are the spins alone, without the orbital moments that spin–orbit coupling brings. In trivalent americium, the usual kind, the orbital moment cancels the spin, so americium may really have no moment.", "DFT can miss strong correlation in the 5f bands of americium, so the real states at the Fermi level may be quite different.", "Without a U, r²SCAN can turn an insulating oxide or halide with moments into a metal.", "r²SCAN can give a metal moments that are too large, or that the real one lacks, and can choose the wrong order."], "caution": "The crystal's structure or ground state is in some doubt; see the notes after the results.", "values": {"filled_shells": {"Am 6d": {"electrons_per_atom": 1.2, "centre_eV": -4.77, "lower_mark_eV": -5.9, "upper_mark_eV": -1.9}, "Am 5f": {"electrons_per_atom": 6.6, "centre_eV": -0.68, "lower_mark_eV": -1.9, "upper_mark_eV": -0.3}, "O 2p": {"electrons_per_atom": 4.7, "centre_eV": -4.64, "lower_mark_eV": -5.6, "upper_mark_eV": -3.7}, "I 5p": {"electrons_per_atom": 5.2, "centre_eV": -4.38, "lower_mark_eV": -5.6, "upper_mark_eV": -3.4}}, "states_at_the_fermi_level_per_eV_per_atom": 0.41, "mean_states_per_eV_per_atom_in_ranges_from_the_fermi_level": {"−1.5 to 0 eV": 1.73, "−0.3 to 0 eV": 1.17, "0 to 0.3 eV": 0.59, "0 to 1.5 eV": 0.17}, "shares_at_the_fermi_level_percent": {"Am 5f": 86, "O 2p": 6, "Am 6d": 5, "I 5p": 1, "the rest": 2}, "states_at_the_fermi_level_per_eV_per_atom_of_its_element": {"Am 6d": 0.048, "Am 5f": 0.88, "O 2p": 0.066, "I 5p": 0.024}}, "structure": {"cell": {"a": 12.848, "b": 4.035, "c": 9.898, "beta": 118.47}, "sites": [["Am", "4i", 0.0191, 0, 0.2825], ["Am", "4i", 0.3411, 0, 0.9403], ["O", "4i", 0.1558, 0, 0.9388], ["O", "4i", 0.4674, 0, 0.8305], ["I", "4i", 0.3274, 0, 0.3773]], "relaxed_in": "r²SCAN", "starting_structure": "a guess, made by putting other elements into another crystal's structure, with its cell estimated from like compounds, by learned potentials and a fit to DFT's volumes"}, "ground_state": {"method": "r²SCAN", "program": "our DFT code", "energy_above_hull_meV_per_atom": 0, "magnetic_order": "ferromagnetic"}, "notes_on_the_results": {"notes": ["Within 1.5 eV of the Fermi level the density of states, per eV and atom and averaged over about 0.1 eV, is highest (3.85) at −0.55 eV. It stays above half of that from −0.88 to −0.33 eV. Unaveraged, it is under 0.002, as in a gap or a very light band, from about +0.37 to +0.97 eV.", "The remaining notes are on the crystal's structure and ground state.", "Spin–orbit coupling takes the ground state's density of states at the Fermi level from 0.41 to 0.94 per eV per atom. So large a change may come from a sharp peak, and is then unreliable."]}, "run_times": {"this_property": ["Our DFT code, r²SCAN single point with density of states (10 atoms, 10×10×10 k-mesh, 18×18×18 k-mesh for the density of states, spin-polarised): 11 min on 16 vCPUs (Intel Xeon)."]}}